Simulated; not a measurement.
{"formula": "CdSnF6", "space_group": "R-3", "property": "Bader charges", "method": {"name": "r²SCAN, with Bader's analysis of the density", "program": "our DFT code", "known_error": "In our tests on over 100 crystals, our DFT code's and VASP's mean charges of an element differed by 0.01 e in the median, and by about 0.3 e at most, in perchlorates, where our DFT code's match a calculation with all the electrons."}, "notes": ["A Bader charge is not an oxidation state: in a salt it's usually smaller, and in an alloy it also counts how the atoms share the space.", "Our own script averages the atoms' charges, and gives any maximum of the density on a bond between two like atoms of a non-metal or metalloid to those atoms.", "The values leave out spin–orbit coupling.", "The remaining notes are on the crystal's structure and ground state.", "The gap of a halide in r²SCAN is typically 25 to 35% too narrow, by our tests."], "values": {"mean_charges_e": {"Cd": 1.58, "Sn": 2.86, "F": -0.74}, "mean_basin_volumes_Å3": {"Cd": 14.3, "Sn": 9.2, "F": 15.9}}, "structure": {"cell": {"a": 5.287, "c": 14.849}, "sites": [["Cd", "3a", 0, 0, 0], ["Sn", "3b", 0, 0, 0.5], ["F", "18f", 0.0158, 0.3109, 0.5775]], "relaxed_in": "r²SCAN", "starting_structure": "a calculated one from the Materials Project"}, "ground_state": {"method": "r²SCAN", "program": "our DFT code", "energy_above_hull_meV_per_atom": 0, "magnetic_order": "none"}, "run_times": {"this_property": ["Our DFT code, r²SCAN single point with Bader charges (8 atoms, 7×7×7 k-mesh): 9 s on 4 vCPUs (AMD EPYC)."]}}